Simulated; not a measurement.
{"formula": "BiVO4", "space_group": "I4_1/a", "property": "point defect", "of": {"defect": "interstitial Bi"}, "method": {"name": "HSE06 supercell at one k-point, with the atoms held where r²SCAN left them after a search in PBEsol, and corrected for its size", "program": "VASP 6.6.1, with our DFT code for the band gap and the permittivities, and pydefect 0.10.1 for the correction", "known_error": "This sort of defect wasn't checked systematically, but donors' levels deeper than 0.1 eV were 0.3 eV from measured ones on average, and anion vacancies' 0.5 eV."}, "notes": ["Charges from +3 to +1 were calculated, in a supercell of 60 atoms whose images lie 10.0 Å apart. There, at one mean-value k-point, away from Γ, VASP relaxed twelve defect structures with PBEsol, and then, with r²SCAN, the best at each charge that the defect held. A relaxation stops, often at its first step in the second functional, once it is predicted to gain under 4 meV more in the first or 8 meV in the second, and that gain is counted. One that runs out of steps may have up to 50 meV left. The size correction (after Kumagai and Oba) uses a static permittivity of 67 to 90 by axis.", "The search stops at a charge of +3, though the defect has more electrons to lose. So a level may be missing where the Fermi level is low.", "Each charge's spin was chosen in PBEsol, at a k-point that splits degenerate levels, so a higher one may be the true one. Only its likeliest places were calculated, so a lower one may have been missed. Only the nearest neighbours are listed, so longer bonds may be left out.", "In such a compound of Bi and V, HSE06's gap may be too wide as well as too narrow, and the levels' depths err with it.", "The remaining notes are on the crystal's structure and ground state.", "With spin–orbit coupling a gap in r²SCAN is usually too narrow, so it needn't be nearer the real one than the gap without."], "caution": "Some of these results are doubtful; see the notes after them.", "values": {"host_band_gap_eV": 3.29, "stable_charges": null, "transition_levels": [{"charges": "+3/+2", "above_valence_band_eV": 2.31, "below_conduction_band_eV": 0.98}, {"charges": "+2/+1", "above_valence_band_eV": 3.2, "below_conduction_band_eV": 0.09}, {"charges": "+1/0", "above_valence_band_eV": null, "below_conduction_band_eV": null}]}, "structure": {"origin_choice": 2, "cell": {"a": 5.121, "c": 11.621}, "sites": [["Bi", "4a", 0, 0.25, 0.125], ["V", "4b", 0, 0.25, 0.625], ["O", "16f", 0.1391, 0.0011, 0.7037]], "relaxed_in": "r²SCAN", "starting_structure": "a measured one from the Crystallography Open Database"}, "ground_state": {"method": "r²SCAN", "program": "our DFT code", "energy_above_hull_meV_per_atom": 0, "magnetic_order": "none"}, "notes_on_the_results": {"notes": ["VASP then ran HSE06 on four of the defect's structures and on the perfect cell, with the atoms held. Those are the states that were stable in r²SCAN or might become so, and the hybrid hasn't tested any other charge. The valence-band top is the perfect cell's highest level, moved by r²SCAN's step from its k-point to the true top, and the gap of 3.3 eV is HSE06's by our DFT code. These values leave out spin–orbit coupling, which narrows the ground state's gap by 0.14 eV.", "The study in r²SCAN has these doubts. A separate search, for the crystal's doping limits, found this defect lower, with a formation energy at the valence-band top of −3.81 eV at a charge of +5. So which charges are stable isn't settled, nor is any level or energy that this undercuts. By this method an electron also traps itself in the perfect crystal, by 0.42 eV, so no more than the rest of its depth binds it to the defect. The hybrid ran only on its structures, so a level beside a charge of +5 isn't settled here either.", "As the Fermi level rises through the gap, the defect's charge seems to go from +3 to +2, then +1, then 0. (+3/+2) lies 2.31 eV above the valence-band top and 0.98 eV below the conduction-band bottom. (+2/+1) lies 3.20 eV above the valence-band top and 0.09 eV below the conduction-band bottom. (+1/0) isn't settled: at a charge of 0, its electron might trap itself in so polar a crystal, and no distortion that would trap it was calculated. It isn't known whether the defect can turn negative.", "Counting from the valence-band top, the study from r²SCAN's energies, in the same gap, has (+3/+2) at 2.56 eV; (+2/+1) unsettled at 2.71 eV; (+1/0) not settled. That study's energy at a charge of +2 isn't plain r²SCAN's, whose self-interaction tends to spread a carrier. The trapped electron's energy is taken from its orbital, as calculated in the same structure without that carrier.", "At a charge of +3, it has 5 O at 2.08 to 2.36 Å, and one V atom has moved 1.4 Å away from it. At a charge of +2, with one unpaired electron and 85% of the atoms' spin on one V, it has 5 O at 2.09 to 2.36 Å, and one V atom has moved 1.4 Å away from it. At a charge of +1, it has 5 O at 2.18 to 2.49 Å, and one Bi atom has moved 1.5 Å away from it.", "At a charge of +2, HSE06 leaves a force of 1.1 eV/Å, net of any in the perfect cell, on an atom, so that state might gain up to some tenths of an eV by relaxing. With self-interaction taken out, the study in r²SCAN traps an electron 0.72 eV from the conduction-band bottom, at a charge of +2. Methods can differ by half an eV or more on such a carrier, even on one structure.", "The remaining notes are on the crystal's structure and ground state.", "The crystal's relaxation began in space group C2/c with 12 atoms in the primitive cell, and ended within 0.03 Å of the higher symmetry of space group I4_1/a.", "Without spin–orbit coupling, a wide gap in r²SCAN of an oxide of Bi is typically within about 10% of the measured edge of absorption."]}, "run_times": {"this_property": ["Our DFT code, r²SCAN single point (12 atoms, 75 k-points): 6 s on 4 vCPUs (AMD EPYC).", "Our DFT code, HSE06 single point with band energies (12 atoms, 75 k-points, bands at 5 k-points): 73 s on 16 vCPUs (AMD EPYC).", "Our DFT code, r²SCAN single point with band energies (12 atoms, 128 k-points, bands at 4 k-points): 7 s on 4 vCPUs (AMD EPYC).", "Our DFT code, r²SCAN DFPT Γ-point phonons, permittivity and Born charges with their ground state (12 atoms, 128 k-points, further k-points of its own for the field's response): 29 s on 16 vCPUs (AMD EPYC).", "Our DFT code, r²SCAN DFPT Γ-point phonons with their ground state (12 atoms, 432 k-points): 52 s on 16 vCPUs (Intel Xeon).", "pydefect, finite-size charge corrections, 27 runs: 2 to 4 s each on 4 vCPUs, summing to 62 s.", "Its runs, timed or not, include those on the perfect crystal, and the semilocal search for the defect's structures."]}}